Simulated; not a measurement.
{"formula": "CdZn4Te4S", "space_group": "Imm2", "property": "point defect", "of": {"defect": "F on Te's site", "site": ["Te", "4d", 0, 0.3045, 0.3023]}, "method": {"name": "HSE06 supercell at one k-point, with the atoms held where r²SCAN+rVV10 left them after a search in PBEsol, and corrected for its size", "program": "VASP 6.6.1, with our DFT code for the band gap and the permittivities, and pydefect 0.10.1 for the correction", "known_error": "Twenty donors' levels were 0.13 eV from measured ones on average, but the eight deeper than 0.1 eV were 0.3 off and the worst 1.2."}, "notes": ["Charges from +1 to −1 were calculated, in a supercell of 50 atoms whose images lie 10.5 Å apart. There, at one mean-value k-point, away from Γ, VASP relaxed twelve defect structures with PBEsol, and then, with r²SCAN+rVV10, the best at each charge that the defect held. A relaxation stops, often at its first step in the second functional, once it is predicted to gain under 4 meV more in the first or 8 meV in the second, and that gain is counted. One that runs out of steps may have up to 50 meV left. The size correction (after Kumagai and Oba) uses a static permittivity of 10.2 to 10.3 by axis. Of two sites it is on the one that is lowest at a charge of +1, by 0.05 eV in PBEsol. Its other charges were started only there, and on another site its levels may differ.", "Only the nearest neighbours are listed, so longer bonds may be left out.", "The remaining notes are on the crystal's structure and ground state.", "The gap in r²SCAN+rVV10 is typically 20 to 30% too narrow, by our tests.", "With spin–orbit coupling a gap in r²SCAN+rVV10 is usually too narrow, so it needn't be nearer the real one than the gap without."], "structure": {"cell": {"a": 4.276, "b": 21.19, "c": 6.039}, "sites": [["Cd", "2a", 0, 0, 0], ["Zn", "4d", 0, 0.2031, 0.0543], ["Zn", "4d", 0, 0.4078, 0.0528], ["Te", "4d", 0, 0.1009, 0.3018], ["Te", "4d", 0, 0.3045, 0.3023], ["S", "2b", 0, 0.5, 0.2638]], "relaxed_in": "r²SCAN+rVV10", "starting_structure": "a calculated one, made by putting other elements into a structure from the Materials Project or the Crystallography Open Database and relaxing it with the learned potential PET-OMat"}, "values": {"host_band_gap_eV": 2.01, "stable_charges": [1, -1], "transition_levels": [{"charges": "+1/-1", "above_valence_band_eV": 1.45, "below_conduction_band_eV": 0.57}]}, "ground_state": {"method": "r²SCAN+rVV10", "program": "our DFT code", "energy_above_hull_meV_per_atom": 28, "magnetic_order": "none"}, "notes_on_the_results": {"notes": ["VASP then ran HSE06 on three of the defect's structures and on the perfect cell, with the atoms held. Those are the states that were stable in r²SCAN or might become so, and the hybrid hasn't tested any other charge. The valence-band top is the perfect cell's highest level, moved by r²SCAN's step from its k-point to the true top, and the gap of 2.0 eV is HSE06's by our DFT code. These values leave out spin–orbit coupling, which narrows the ground state's gap by 0.20 eV.", "As the Fermi level rises through the gap, the defect's charge goes from +1 to −1. (+1/−1) lies 1.45 eV above the valence-band top and 0.57 eV below the conduction-band bottom. It takes more than one electron at once (negative U), and there the charge 0 lies 0.55 eV higher by a hydrogen-like estimate.", "Counting from the valence-band top, the study from r²SCAN+rVV10's energies, in the same gap, has (+1/−1) at 1.29 eV.", "At a charge of +1, it has 2 Zn at 2.00 Å, where Te had 4 Zn at 2.62 to 2.66 Å (of which 2 Zn are now 3.67 to 3.87 Å away), and lies 0.9 Å off the site. At a charge of −1, it has 2 Zn at 2.01 Å, where Te had 4 Zn at 2.62 to 2.66 Å (of which 2 Zn are now 2.99 to 3.11 Å away), and lies 1.2 Å off the site, and 2 Zn atoms have moved 0.8 to 1.0 Å towards the defect's site."]}, "run_times": {"this_property": ["Our DFT code, r²SCAN single point (10 atoms, 36 k-points): 5 s on 4 vCPUs (AMD EPYC 9R45).", "Our DFT code, r²SCAN single point (10 atoms, 200 k-points): 8 s on 16 vCPUs (Intel Xeon).", "Our DFT code, r²SCAN single point with band energies, 3 runs (10 atoms): from 15 s (36 k-points, bands at 4 k-points) to 32 s (36 k-points, bands at 60 k-points) on 4 vCPUs (Intel Xeon), summing to 68 s.", "Our DFT code, HSE06 single point with band energies (10 atoms, 48 k-points, bands at 1 k-point): 57 s on 16 vCPUs (AMD EPYC).", "Our DFT code, r²SCAN DFPT Γ-point phonons, permittivity and Born charges with their ground state (10 atoms, 64 k-points, 432-point k-mesh for the density and further k-points of its own for the field's response): 7 s on one H100 GPU.", "pydefect, finite-size charge corrections, 13 runs: 2 to 4 s each on 4 vCPUs, summing to 36 s.", "Its runs, timed or not, include those on the perfect crystal, and the semilocal search for the defect's structures."]}}